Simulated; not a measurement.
{"formula": "BeS", "space_group": "P6_3mc", "property": "Pockels effect", "method": {"name": "r²SCAN perturbation theory for χ⁽²⁾, the Raman tensors, the Born charges and the vibrations at Γ, in a clamped cell at 0 K and at low optical frequency", "program": "The DFT code, with our own scripts for combining those by Veithen, Gonze and Ghosez's formula", "known_error": "In our tests on ten bulk crystals with gaps over 1.5 eV in r²SCAN, a main entry was typically 16% from the measured one and 0.6 to 1.3 times it, but three or four times off against films of AlN and GaN, and other entries were rougher."}, "notes": ["r is in Voigt's notation, with x along a and z along c. Symmetry gives the entries that aren't listed, and all change sign in the inverted crystal.", "Each largest value is over all polarisations of the light and directions of the field. The field's sense, which isn't given, is the one that makes r positive, and its parts' signs follow that.", "A field E changes the refractive index n by −n³rE/2.", "The remaining notes are on the crystal's structure and ground state.", "The gap in r²SCAN is typically 20 to 30% too narrow, by our tests."], "structure": {"cell": {"a": 3.434, "c": 5.661}, "sites": [["Be", "2b", "1/3", "2/3", 0], ["S", "2b", "1/3", "2/3", 0.374]], "relaxed_in": "r²SCAN", "starting_structure": "a calculated one from the Alexandria database"}, "values": {"largest_r_pm_per_V": 0.46, "largest_n3r_pm_per_V": 5.11, "largest_n3r_over_the_permittivity_along_the_field_pm_per_V": 0.7, "of_the_largest_r": {"light_polarised": "along c", "field": "along c", "electrons_part_pm_per_V": -0.61, "ions_part_pm_per_V": 1.06, "clamped_permittivity_along_the_field": 7.29, "vibrations_that_give_most": [{"frequency_cm-1": 556, "part_pm_per_V": 1.06, "kinetic_energy": "78% on Be and 22% on S"}]}, "r_pm_per_V": {"r33": 0.46, "r13": -0.22, "r51": -0.15}, "electrons_parts_pm_per_V": {"r33": -0.61, "r13": 0.19, "r51": 0.18}, "ions_parts_pm_per_V": {"r33": 1.06, "r13": -0.4, "r51": -0.33}, "refractive_indices_for_light_polarised": {"across c": 2.216, "along c": 2.239}}, "ground_state": {"method": "r²SCAN", "program": "dft", "energy_above_hull_meV_per_atom": 8, "magnetic_order": "none"}, "notes_on_the_results": {"notes": ["The electrons' response keeps r²SCAN's own gap, which is about 4.5 eV on its k-mesh, though a mesh can miss the band edges. The cell is clamped, as above its acoustic resonances, so the part that a piezoelectric strain adds is left out.", "The product n³r is largest for about the same light and field as r.", "The ratio of n³r to the clamped permittivity along the field is largest for about the same light and field as r.", "The remaining notes are on the crystal's structure and ground state.", "The crystal lies 8 meV per atom above another structure of this formula, a measured one (COD 9008836) in space group F-43m."]}, "run_times": {"this_property": ["r²SCAN DFPT Raman tensors and χ⁽²⁾ with their ground state (4 atoms, 75 k-points, 600-point k-mesh for the density and further k-points of its own for the field's response): 16 s on 16 vCPUs (Intel Xeon).", "r²SCAN DFPT Γ-point phonons, permittivity and Born charges with their ground state (4 atoms, 196 k-points, further k-points of its own for the field's response): 13 s on 4 vCPUs (Intel Xeon).", "Together these used 5.1 vCPU-minutes."]}}